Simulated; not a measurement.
{"formula": "YbCdP2O7", "space_group": "P-1", "property": "band gap", "method": {"name": "HSE06, without phonons or spin–orbit coupling", "program": "dft", "known_error": "In our tests on two compounds of divalent ytterbium, HSE06's gap without spin–orbit coupling was 0.3 and 0.85 eV narrower than the measured one."}, "notes": ["HSE06 with spin–orbit coupling isn't set up here for magnets.", "Spin–orbit coupling, which is left out, may change this gap.", "Coordinates of k are in the reciprocal axes of the conventional cell.", "The remaining notes are on the crystal's structure and ground state.", "r²SCAN binds trivalent Yb too weakly, by about 0.6 eV for each Yb atom beyond its usual error, and divalent YbCl₂ by 0.4, in our tests against measurement.", "r²SCAN can give a metal moments that are too large, or that the real one lacks, and can choose the wrong order."], "caution": "Some of these results are doubtful; see the notes after them.", "structure": {"cell": {"a": 6.691, "b": 6.689, "c": 6.578, "alpha": 66.19, "beta": 88.37, "gamma": 84.83}, "sites": [["Yb", "2i", 0.1177, 0.2466, 0.3013], ["Cd", "2i", 0.3558, 0.3876, 0.7383], ["P", "2i", 0.1426, 0.7427, 0.2201], ["P", "2i", 0.3681, 0.8683, 0.8028], ["O", "2i", 0.0192, 0.356, 0.8623], ["O", "2i", 0.0639, 0.8826, 0.3411], ["O", "2i", 0.2446, 0.7149, 0.752], ["O", "2i", 0.2586, 0.904, 0.0117], ["O", "2i", 0.298, 0.5515, 0.3528], ["O", "2i", 0.3619, 0.1004, 0.6247], ["O", "2i", 0.4214, 0.2355, 0.1133]], "relaxed_in": "r²SCAN", "starting_structure": "a guess, made by putting other elements into another crystal's structure, and relaxing or resizing it with learned potentials"}, "values": {"band_gap_eV": 1.06, "gap_type": "direct", "valence_top_at": "Γ", "conduction_bottom_at": "Γ", "least_direct_gap_eV": 1.06, "band_gap_with_spin_orbit_eV": null}, "ground_state": {"method": "r²SCAN", "program": "dft", "energy_above_hull_meV_per_atom": 56, "band_gap_eV": 0.0, "band_gap_with_spin_orbit_eV": 0.0, "magnetic_order": "ferromagnetic", "kind_of_order_is_decided_in_this_method": false}, "notes_on_the_results": {"notes": ["HSE06 loses the moments that r²SCAN has, so its result is for a state without any.", "The valence bands are as high at the zone-boundary point k = (0.5, 0, 0), to within 0.01 eV.", "The structure was relaxed as a metal's, since r²SCAN leaves it no gap.", "The remaining notes are on the crystal's structure and ground state.", "The magnetic order is undecided, since no order with opposed spins was tried.", "r²SCAN puts ytterbium's filled 4f states too high, which often closes a gap, and then makes its magnetic order unreliable. In that functional the crystal's electrons nearly fill whole bands, so the real one may well be a semiconductor.", "Spin–orbit coupling takes the ground state's density of states at the Fermi level from 0.32 to 0.86 per eV per atom. So large a change may come from a sharp peak, and is then unreliable.", "Its moment on Yb probably comes from its 4f states lying too high, since divalent Yb has none."]}, "run_times": {"this_property": ["HSE06 single point (22 atoms, 4×4×4 k-mesh, spin-polarised): 8.0 min on 32 vCPUs (Intel Xeon).", "HSE06 single point with band energies (22 atoms, 4×4×4 k-mesh, bands at 7 k-points, spin-polarised): 14 min on 32 vCPUs (Intel Xeon).", "Together these used 11 vCPU-hours."]}}